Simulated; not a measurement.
{"formula": "NbCoNi", "space_group": "Cmcm", "property": "magnetocrystalline anisotropy and orbital moments", "method": {"name": "r²SCAN with spin–orbit coupling, in the projected form, by second variation, summed by tetrahedra", "program": "dft", "known_error": "On 20 ferromagnetic metals in our tests, given their measured structures and orders, it had the measured easy direction for 16 and the anisotropy constant within a factor of two for 10, but another order can reverse its sign. r²SCAN has no unique form for spins that can tilt. On 60 random magnets with small cells, in the DFT code but with smearing, older PAW data and coarser k-meshes, the spin–orbit part in its multicollinear form, which we trust less, differed from the projected form's by a median of 21%, and had the other sign for 6. In the projected form, second variation came within 10% of self-consistent runs for 56 of the 58 of those that had both."}, "notes": ["The anisotropy is for 0 K, and includes the dipolar energy. We haven't tested the orbital moments against measurements.", "The remaining notes are on the crystal's structure and ground state.", "r²SCAN puts the magnetic metals Cr, Fe and Co too low in energy beside many of their compounds, so one that has been made can seem unstable, most of all where that element is among its competing phases.", "r²SCAN can give a metal moments that are too large, or that the real one lacks, and can choose the wrong order."], "caution": "The crystal's structure or ground state is in some doubt; see the notes after the results.", "values": {"anisotropy_constant_MJ_per_m3": 0.38, "anisotropy_energy_meV_per_magnetic_atom": 0.092, "easy_axis": "[1 −0.06 0]", "hard_axis": "[230]", "direction_is_clear_of_the_k_point_error": true, "orbital_moments_μB": {"spins along [1 −0.06 0]": {"Co": 0.061, "Ni": 0.009}, "spins along c": {"Co": 0.057, "Ni": 0.009}}}, "structure": {"cell": {"a": 3.402, "b": 11.673, "c": 3.939}, "sites": [["Nb", "4c", 0, 0.0947, 0.25], ["Co", "4c", 0, 0.4167, 0.25], ["Ni", "4c", 0, 0.7563, 0.25]], "relaxed_in": "r²SCAN", "starting_structure": "a calculated one from the Alexandria database"}, "ground_state": {"method": "r²SCAN", "program": "dft", "energy_above_hull_meV_per_atom": 58, "magnetic_order": "antiferromagnetic"}, "notes_on_the_results": {"notes": ["In the calculated order, spins are opposed in all of the Co–Co pairs at 2.77 Å and in all at 3.40 Å. The real crystal's pattern can be another.", "Spin–orbit coupling is added to the collinear state by second variation. In r²SCAN the spin moments within atomic spheres are Co ±1.56, Ni ±0.13 μB.", "The easiest direction is [1 −0.06 0]. Spins along c cost 0.092 meV per magnetic atom more, and along [230], the hardest, 0.113. The barrier between the first two is K = 0.378 MJ/m³, to within about 0.016 from the k-points and how they are summed. The order has less symmetry than the crystal, and this is for the domain whose spins are reversed by the shortest step along [1 −1 0] and kept by that along [110].", "In meV per magnetic atom, the energy along c less that along [1 −0.06 0] is made of +0.094 from spin–orbit coupling in second variation with smearing, +0.000 from removing the smearing and −0.002 from the dipolar fields between the atoms (without a sample's shape). Half the change in each element's spin–orbit energy is Nb +0.020, Co +0.070, Ni +0.000. That splits what two elements cause together equally between them, and would add up to the first part if second order were exact.", "Orbital moments are means over a site's atoms, projected on orthogonalised (Löwdin) atomic orbitals, in second variation, and positive where parallel to the atom's spin.", "The dipolar part is summed over the spin density of the run without spin–orbit coupling. It leaves out each atom's field on itself, taking an atom to be all the points that lie nearest to it. With touching spheres as the atoms, it would be −0.003 meV per magnetic atom, in place of −0.002.", "In its projected form, r²SCAN sees the spin density only along the direction that is being tested, so a tilt of the spins away from that direction has no exchange field.", "The finest k-mesh has 2,000 points. The directions' energies are summed on it by tetrahedra, which have no smearing but converge more slowly with the k-mesh. The density, the spin and orbital moments and the elements' shares have a Gaussian smearing of 0.1 eV. The PAW data and the cutoff, of 561 eV, are the defaults of the DFT code.", "The remaining notes are on the crystal's structure and ground state.", "In its magnetic order, a distortion strains the crystal by up to 0.2%, which is averaged out in the structure that is given."]}, "run_times": {"this_property": ["r²SCAN single point (12 atoms, 250 k-points, spin-polarised): 12 s on 8 vCPUs (Intel Xeon).", "NumPy and SciPy, dipolar sum over the spin density: 2 s on 8 vCPUs (Intel Xeon).", "r²SCAN single point with force-theorem magnetic anisotropy, continued from the converged state (12 atoms, 250 k-points, 2,000-point k-mesh for the non-self-consistent bands, spin-polarised): 4.1 min on 8 vCPUs (Intel Xeon).", "Together these used 35 vCPU-minutes."]}}